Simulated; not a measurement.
{"formula": "RhGeS", "space_group": "P2_1", "property": "dielectric response", "method": {"name": "r²SCAN perturbation theory, at 0 K", "program": "dft"}, "notes": ["In our tests on crystals that have gaps under 1.5 eV and no Pb or Bi, the electronic permittivity was up to 40% off.", "The indices and the reflectance, at normal incidence, hold well below the gap and above the vibrations, and the polarisability is by Clausius and Mossotti's relation. A single permittivity is a mean over directions, and the single index and the reflectance follow from the mean electronic permittivity. The principal indices are listed lowest first, and the birefringence is their spread.", "Tensors have x along a and y in the plane of a and b, and a Born tensor is that of the atom at its site's listed position, with a row for each direction of the field. An element's sites are numbered in the structure's order.", "The listed frequencies are harmonic, at Γ and transverse, with each degenerate set given once. Stability away from Γ wasn't calculated.", "The static permittivity is for a cell that keeps its shape, so it leaves out any part from a piezoelectric strain."], "caution": "Some of these results are doubtful; see the notes after them.", "structure": {"cell": {"a": 5.976, "b": 5.961, "c": 6.061, "beta": 113.91}, "sites": [["Ge", "2a", 0.1545, 0, 0.1185], ["Ge", "2a", 0.3396, 0.4964, 0.4335], ["Rh", "2a", 0.2621, 0.1305, 0.5487], ["Rh", "2a", 0.2852, 0.6296, 0.0349], ["S", "2a", 0.1532, 0.7449, 0.6224], ["S", "2a", 0.3355, 0.2502, 0.9365]], "relaxed_in": "r²SCAN", "starting_structure": "a guess, made by putting other elements into a known structure and scaling its cell"}, "values": {"static_permittivity": 27.8, "electronic_permittivity": 20.8, "ionic_permittivity": 7.04, "refractive_index": 4.56, "principal_refractive_indices": [4.501, 4.556, 4.624], "birefringence": 0.123, "reflectance_below_the_gap": 0.41, "electronic_polarisability_Å3_per_formula_unit": 10.2, "static_permittivity_tensor": [[28.2, 0, 1.1], [0, 27.1, 0], [1.1, 0, 28.2]], "electronic_permittivity_tensor": [[20.9, 0, -0.6], [0, 20.8, 0], [-0.6, 0, 20.8]], "born_charges_e": [{"site": "Ge1", "mean": 3.05, "tensor": [[2.93, 0.52, 0.13], [0.2, 3.14, -0.36], [-0.18, -0.43, 3.09]]}, {"site": "Ge2", "mean": 3.67, "tensor": [[4.05, -0.06, -0.37], [0.07, 3.44, 0.04], [-0.36, -0.08, 3.5]]}, {"site": "Rh1", "mean": -3.39, "tensor": [[-2.81, -0.17, -0.59], [0.49, -3.13, 0.01], [0.36, -0.02, -4.23]]}, {"site": "Rh2", "mean": -3.93, "tensor": [[-4.86, -0.23, -0.23], [-0.43, -3.52, 0.45], [-0.58, -0.36, -3.4]]}, {"site": "S1", "mean": 0.59, "tensor": [[0.53, 0.12, 0.46], [-0.05, 0.31, 0.08], [-0.14, -0.27, 0.93]]}, {"site": "S2", "mean": 0.01, "tensor": [[0.16, 0.34, 0.6], [0.66, -0.23, -0.6], [0.89, -0.23, 0.11]]}], "infrared_active_frequencies_cm-1": [117, 119, 128, 140, 143, 147, 160, 170, 183, 189, 193, 209, 212, 214, 217, 227, 229, 244, 250, 279, 287, 290, 304, 309, 312, 317, 320, 334, 352, 353, 360, 377, 398], "permittivity_that_each_adds": [0.35, 0.06, 0.04, 0.15, 0.67, 0.12, 0.0, 1.97, 0.45, 0.04, 0.03, 0.4, 0.01, 0.22, 0.23, 0.24, 0.05, 0.39, 0.26, 0.19, 0.55, 0.05, 0.11, 0.03, 0.02, 0.36, 0.01, 0.02, 0.0, 0.02, 0.0, 0.0, 0.0], "other_optical_frequencies_cm-1": [], "highest_polar_longitudinal_frequency_cm-1": 398}, "ground_state": {"method": "r²SCAN", "program": "dft", "energy_above_hull_meV_per_atom": 16, "magnetic_order": "none"}, "notes_on_the_results": {"notes": ["The k-mesh may be coarse for the vibrations. It wasn't refined further, since a small error in their forces would change the static permittivity by under 4%.", "The least direct gap is only 0.75 eV in r²SCAN, whose gaps are usually too narrow, so the electronic permittivity and the figures that grow with it may be too large. In our tests r²SCAN's ε∞ was 7% above measurement in GaAs, but 29% in Cu₂O, whose band edge has d states.", "Of the 7.04 that the ions add to the mean permittivity, 1.97 comes from the vibration at 170 cm⁻¹ (kinetic energy 59% Ge and 34% Rh) and 0.67 from that at 143 cm⁻¹ (54% Ge and 38% Rh). The lowest vibration that adds 0.1 or more is at 117 cm⁻¹ (57% Ge, 31% Rh and 12% S), and adds 0.35. The polar vibrations' mean frequency, weighted by what each adds and taken over inverse squares, is 182 cm⁻¹.", "The lowest optical vibration's kinetic energy is 57% Ge, 31% Rh and 12% S, and the highest one's 89% S.", "The remaining notes are on the crystal's structure and ground state.", "The crystal lies 16 meV per atom above another structure of this formula, one built by analogy in space group Pbca.", "At its size, the gap in r²SCAN is typically 20 to 40% too narrow, by our tests, and can be under half the real one."], "on_the_method": {"known_error": "In our tests against measurements, in r²SCAN, electronic permittivities over 5, in transition metals' compounds, were typically 16% too high (12 crystals), and static ones from 20 to 40 were 16% off (20, mostly measured at room temperature)."}}, "run_times": {"this_property": ["r²SCAN DFPT Γ-point phonons, permittivity and Born charges with their ground state (12 atoms, 192 k-points, further k-points of its own for the field's response): 3.9 min on 16 vCPUs (Intel Xeon)."]}}